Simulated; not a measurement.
{"formula": "KCoIrSe3", "space_group": "P2_1/m", "property": "magnetic ordering temperature, exchange couplings and magnons", "method": {"name": "r²SCAN linear response, with a classical Monte Carlo", "program": "The DFT code and UppASD 6.0.2"}, "notes": ["These values belong to the calculated collinear order, which may well not be the real one, and another order would have others.", "The spins are turned slightly, with all the electrons free to relax, and the energy is mapped on E = −Σ J e·e over pairs of unit vectors, so a positive J favours parallel spins.", "The model leaves out anisotropy, which can hold a collinear order against a small gain.", "The Curie–Weiss temperature is much rougher than an ordering temperature, and can have the wrong sign where couplings compete.", "A coupling's neighbours are the number of such pairs that an atom of its first site has, on average.", "With the same couplings, quantum spins S would have mean-field and Curie–Weiss temperatures (S + 1)/S times as large as these classical ones.", "An element's sites are numbered as they come in the structure.", "The values leave out spin–orbit coupling.", "The remaining notes are on the crystal's structure and ground state.", "r²SCAN's large moments can open a gap in a chalcogenide or pnictide of Fe, Co or Ni that is really a metal, as FeSe is, though a real gap may also be over twice as wide.", "r²SCAN can choose the wrong magnetic order, or give one to a crystal that really has none."], "caution": "Some of these results are doubtful; see the notes after them.", "structure": {"cell": {"a": 8.296, "b": 3.796, "c": 9.549, "beta": 113.92}, "sites": [["K", "2e", 0.2381, 0.25, 0.2626], ["Co", "2e", 0.0843, 0.25, 0.6037], ["Ir", "2e", 0.6769, 0.25, 0.1557], ["Se", "2e", 0.124, 0.25, 0.8623], ["Se", "2e", 0.5306, 0.25, 0.8713], ["Se", "2e", 0.7664, 0.25, 0.4476]], "relaxed_in": "r²SCAN", "starting_structure": "a calculated one from the Alexandria database"}, "values": {"neel_temperature_K": null, "mean_field_temperature_K": null, "curie_weiss_temperature_K": -97, "model_keeps_the_order": false, "magnon_bandwidth_meV": null, "mean_spins_with_what_they_induce_μB": {"Co": 2.71}, "chief_couplings": [{"pair": "Co–Co", "distance_Å": 2.69, "neighbours": 1, "spins": "opposed", "J_meV": -39.0}, {"pair": "Co–Co", "distance_Å": 2.69, "neighbours": 1, "spins": "parallel", "J_meV": 26.2}, {"pair": "Co–Co", "distance_Å": 3.8, "neighbours": 2, "spins": "opposed", "J_meV": -5.4}, {"pair": "Co–Co", "distance_Å": 6.0, "neighbours": 1, "spins": "parallel", "J_meV": 1.1}, {"pair": "Co–Co", "distance_Å": 6.0, "neighbours": 1, "spins": "opposed", "J_meV": 0.2}, {"pair": "Co–Co", "distance_Å": 9.74, "neighbours": 1, "spins": "opposed", "J_meV": -0.7}, {"pair": "Co–Co", "distance_Å": 9.74, "neighbours": 1, "spins": "parallel", "J_meV": -0.3}, {"pair": "Co–Co", "distance_Å": 9.74, "neighbours": 2, "spins": "half opposed", "J_meV": 0.0}]}, "ground_state": {"method": "r²SCAN", "program": "dft", "energy_above_hull_meV_per_atom": 27, "magnetic_order": "antiferromagnetic"}, "notes_on_the_results": {"notes": ["With all its spins parallel, the crystal lies 66 meV per spin above this order in r²SCAN, which is far more than in the model. So its spins don't follow the model, and none of these values can be relied on.", "In this calculation it is an insulator. The moment on Se1 (0.15 μB) counts as induced, and not as a spin. Induced moments are by Hirshfeld's partitioning.", "All of one atom's couplings add up to: Co +76.5 meV. In such a sum each counts as positive where it favours this order. The model fades them out between 7 and 14 Å, and each sum is of the faded ones, though the chief couplings are given whole. Pairs that the crystal's symmetry relates have different couplings in this order, which no Heisenberg model on a rigid lattice would give. One cause may be that the order strains the cell, so that the pairs' lengths differ from those listed by up to 0.18 Å. The couplings are therefore averaged for all but the magnons, and then add up to: Co +9.90 meV. In the model, parallel spins lie 17 meV per spin above this order, with the structure held.", "Cooled in UppASD, the model ends in a spiral or canted state, 2.4 meV per spin below this order. That gain is 32.3% of the cooled state's energy. In that state the Co–Co pairs at 2.69 Å that are parallel in this order have a mean cosine of −0.42, and the Co–Co pairs at 3.80 Å that are opposed in this order have a mean cosine of −0.65.", "In a classical Monte Carlo (UppASD) the cooled state orders at 16 K, against 56 K in mean field. Since that state isn't the collinear order that was calculated, neither of its temperatures is given as a value. Couplings from small turns may not hold so far from the calculated order, so they suggest only that turning some spins would lower it. In two directions or three the order has next to no stiffness against a slow twist, since its couplings are weak there, or cancel. The Monte Carlo's figure then rests on what little holds the order together, and on the shape of the sample that was simulated, so it isn't given as a value. Whether and where the real crystal orders would also depend on quantum fluctuations and on the anisotropy, which is left out.", "The response is on a k-mesh of 60 points, with a smearing of 0.05 eV.", "The remaining notes are on the crystal's structure and ground state.", "In its magnetic order, a distortion strains the crystal by up to 0.6% and shifts atoms by up to 0.08 Å, which is averaged out in the structure that is given."]}, "run_times": {"this_property": ["r²SCAN single point (24 atoms, 36 k-points, spin-polarised, light settings): 12 s on 16 vCPUs (AMD EPYC).", "r²SCAN single point with exchange couplings (24 atoms, 60 k-points, spin-polarised): 8.0 min on 16 vCPUs (Intel Xeon).", "UppASD, classical Heisenberg Monte Carlo temperature scan with the model's ground state and spin waves (4 spins and 152 couplings per cell, supercells of some thousands of spins): 1.8 min on 2 vCPUs (AMD EPYC).", "Together these used 2.2 vCPU-hours."]}}